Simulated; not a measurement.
{"formula": "Na2Y2ZrSe6", "space_group": "C2/m", "property": "refractive index and optical absorption", "method": {"name": "r²SCAN+rVV10 by independent particles, moved to HSE06's gap, without excitons, local fields, phonons or spin–orbit coupling", "program": "dft", "known_error": "In our tests on 54 crystals with direct gaps over 1.2 eV, it missed the refractive index measured below the gap by 3% on average, while Abbe numbers were about a quarter too high, and absorption near the edge was often only half the measured."}, "notes": ["The onsets share the error of HSE06's gap. In our tests on 150 semiconductors to which it gave 1 to 4 eV, HSE06 missed the measured gap by 0.3 eV on average, and was up to about 1 eV too narrow in ionic ones.", "Coordinates of k are in the reciprocal axes of the conventional cell.", "The remaining notes are on the crystal's structure and ground state.", "The gap in r²SCAN+rVV10 is typically 20 to 30% too narrow, by our tests."], "values": {"refractive_index_at_long_wavelengths": 2.51, "electronic_permittivity": 6.3, "refractive_index_at_589_nm": 2.79, "refractive_index_at_589_nm_by_polarisation": {"perpendicular to the ab plane": 2.56, "along a": 2.88, "along b": 2.91}, "birefringence_at_long_wavelengths": 0.225, "birefringence_at_589_nm": 0.354, "abbe_number": null, "onset_of_direct_absorption_at_1_per_μm_eV": 2.8, "onset_above_band_gap_eV": 0.7, "onset_of_direct_absorption_at_10_per_μm_eV": 2.89, "direct_absorption_at_589_nm_per_μm": 0, "efficiency_of_an_ideal_solar_cell_0.5_μm_thick_by_direct_absorption_percent": 5.4}, "structure": {"cell": {"a": 6.994, "b": 12.012, "c": 7.269, "beta": 108.92}, "sites": [["Na", "4g", 0, 0.1704, 0], ["Y", "4h", 0, 0.3336, 0.5], ["Zr", "2c", 0, 0, 0.5], ["Se", "4i", 0.2401, 0, 0.2726], ["Se", "8j", 0.2372, 0.1591, 0.729]], "relaxed_in": "r²SCAN+rVV10", "starting_structure": "a calculated one from the Alexandria database"}, "ground_state": {"method": "r²SCAN+rVV10", "program": "dft", "energy_above_hull_meV_per_atom": 24, "magnetic_order": "none"}, "notes_on_the_results": {"notes": ["Every transition is moved up by 0.50 eV, which makes the least direct gap 2.61 eV, as in HSE06. The band gap in HSE06 is 2.10 eV, and without phonons nothing is absorbed between the two.", "The transition across r²SCAN+rVV10's least direct gap, at a point near k = (0, 0.86, 0), is forbidden or nearly so: its Kane energy 2|p|²/m is under 0.01 eV. The first transition at that point whose mean Kane energy is 1 eV or more lies 0.63 eV higher.", "The polarisations' onsets lie close together: their spread, from where one reaches 1 per μm to where all do, is 0.02 eV.", "Up to 10 eV, the mean ε₂, smoothed by 0.1 eV, has peaks of 11 at 3.3 eV, 5.8 at 4.4 eV and 8.7 at 6.3 eV.", "The mean index rises by 0.3424 from 656 to 486 nm, for an Abbe number of 5.2, which doesn't count, since the crystal absorbs at or near those wavelengths.", "Sunlight (AM1.5G) offers 12.5 mA/cm² above the band gap of 2.10 eV, of which a film 500 nm thick on a mirror, with no reflection at its front, absorbs 3.3 by direct transitions. With only the radiative loss of a perfect absorber with that gap, a film's efficiency would be 5.4%. With so indirect a gap a real film also absorbs with a phonon's help, as silicon does, and could be far more efficient.", "Spin–orbit coupling, which is left out, narrows the band gap by 0.15 eV, but hardly changes the least direct one."]}, "run_times": {"this_property": ["HSE06 single point with band energies (11 atoms, 36 k-points, bands at 6 k-points): 24 s on 16 vCPUs (Intel Xeon).", "r²SCAN+rVV10 single point with independent-particle optics (11 atoms, 63 k-points, 142 bands, k·p interpolation between the k-points): 2.1 min on 4 vCPUs (Intel Xeon).", "r²SCAN+rVV10 single point with independent-particle optics (11 atoms, 63 k-points, 1 k-point for the optics, 35 empty bands): 39 s on 4 vCPUs (Intel Xeon).", "Together these used 17 vCPU-minutes."]}}